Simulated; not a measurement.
{"formula": "C7H8ClN3O4", "space_group": "Cc", "property": "band gap under pressure", "method": {"name": "r²SCAN+rVV10, from cells of slightly less and more volume with the shape and atoms relaxed, at 0 K", "program": "dft", "known_error": "In our tests of r²SCAN on nine mostly stiff crystals without moments, the gap's dE/d ln V was on average 1.0 eV from the measured one and its dE/dP 7 meV per GPa, though a soft crystal's error per GPa can be many times that."}, "notes": ["Its molecules, chains or layers are only weakly bound to one another, so the modulus, and any slope per GPa, is rough.", "The remaining notes are on the crystal's structure and ground state.", "In a crystal of molecules, the gap in r²SCAN+rVV10 was typically 35 to 45% narrower than by G₀W₀ in our tests."], "structure": {"cell": {"a": 4.767, "b": 21.491, "c": 9.138, "beta": 102.88}, "sites": [["C", "4a", 0, 0.0632, 0], ["C", "4a", 0.0443, 0.1087, 0.1125], ["C", "4a", 0.1152, 0.3414, 0.4755], ["C", "4a", 0.2043, 0.376, 0.9916], ["C", "4a", 0.2582, 0.4341, 0.3834], ["C", "4a", 0.351, 0.3436, 0.6012], ["C", "4a", 0.4475, 0.3573, 0.1205], ["H", "4a", 0.0891, 0.4158, 0.0237], ["H", "4a", 0.2298, 0.1058, 0.205], ["H", "4a", 0.2146, 0.4698, 0.2979], ["H", "4a", 0.2604, 0.205, 0.8627], ["H", "4a", 0.2989, 0.1066, 0.7494], ["H", "4a", 0.2935, 0.3899, 0.8964], ["H", "4a", 0.3791, 0.3064, 0.6834], ["H", "4a", 0.4353, 0.2386, 0.0339], ["O", "4a", 0.1155, 0.0953, 0.6637], ["O", "4a", 0.1628, 0.0232, 0.3977], ["O", "4a", 0.4265, 0.0153, 0.1023], ["O", "4a", 0.4799, 0.3052, 0.1763], ["N", "4a", 0.0712, 0.3876, 0.3711], ["N", "4a", 0.207, 0.0152, 0.0006], ["N", "4a", 0.4283, 0.2054, 0.9538], ["Cl", "4a", 0.4512, 0.185, 0.433]], "relaxed_in": "r²SCAN+rVV10", "starting_structure": "a measured one from the Crystallography Open Database"}, "values": {"gap_slope_with_pressure_meV_per_GPa": -105, "gap_slope_with_log_volume_eV": 1.47, "least_direct_gap_slope_with_log_volume_eV": 1.47, "hydrostatic_bulk_modulus_GPa": 14.0}, "ground_state": {"method": "r²SCAN+rVV10", "program": "dft", "energy_above_hull_meV_per_atom": 340, "band_gap_eV": 2.35, "magnetic_order": "none"}, "notes_on_the_results": {"notes": ["With 2% less and more volume (steps of 0.02 in ln V), and the shape and atoms relaxed, the pressure changes by +0.30 and −0.26 GPa, which is a bulk modulus of 14.0 GPa. Each 1% of volume changes a by 0.35%, b by 0.10% and c by 0.66%, and the angles too.", "The r²SCAN+rVV10 gap changes by −30 meV when squeezed and by +29 meV when stretched, so dE/d ln V is 1.47 eV and dE/dP is −104.7 meV per GPa.", "The gap stays direct, so the least direct gap has nearly the same slope."]}, "run_times": {"this_property": ["r²SCAN+rVV10 relaxation in a fixed cell, 9 runs (46 atoms, 108 k-points): from 36 s (1 step) to 5.3 min (9 steps) on 16 vCPUs (Intel Xeon), summing to 16 min.", "r²SCAN+rVV10 single point with band energies, 3 runs (46 atoms, 24 k-points): from 18 s (bands at 32 k-points) to 23 s (bands at 31 k-points) on 16 vCPUs (Intel Xeon), summing to 62 s.", "Together these used 4.6 vCPU-hours."]}}